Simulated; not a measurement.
{"formula": "RbVOF3", "space_group": "Pbam", "property": "orbital make-up of the electronic states", "method": {"name": "r²SCAN+U (U = 1 eV on V), with Löwdin's projections of the states", "program": "our DFT code", "known_error": "In our tests on eleven compounds of Cr to Ni, VASP's U, which acts on other orbitals than our DFT code's, gave the d states 1 to 9 points more of the valence edge, in one made the lowest empty state another band's, and moved the d states' centre up by up to 0.4 eV and the anion's p down by up to 0.6 in the five where those were compared, while another choice of orbitals often changes a share by 10 to 60% of itself."}, "notes": ["Our DFT code projects the states on free atoms' orbitals, made orthogonal by Löwdin's method, and our own script averages over energy, so counts and shares are approximate.", "A shell's centre is the mean energy of the middle 80% of its filled states, over all its element's atoms, and its marks are the means around their 10% and 90% points. Its count includes its share of the bonds, so a formally empty shell has one too.", "What a shell has below the lowest energy that is counted, as in the 2s bands of N, O and F, is left out, so its count can be short.", "Energies are from the valence-band top, and states are counted down to −12 eV, or −17 for Rb 4p. A shell may have gaps between its marks, so its centre is a mean and needn't be a level. Weight in a distant band can pull a mark far out, and the centre too.", "The U lowers the filled states of the shell that it acts on and raises the empty ones, so these figures depend on its size.", "The shares of the highest filled and the lowest empty state are means over any states that are degenerate with them. Those within 0.3 eV can differ, since a flatter band nearby can outweigh that state.", "The rest of the states lies in shells that aren't named, such as most elements' outer s, or in no orbital, as between the atoms. Most metals' empty p shells aren't projected on, so their neighbours' counts and shares take in part of that weight.", "These states are calculated without spin–orbit coupling, which would split Rb 4p.", "The remaining notes are on the crystal's structure and ground state.", "In our tests on five chlorides and bromides, the gap in r²SCAN with a U was up to 1.5 eV too narrow. We have tested no fluoride, whose gap may be several eV too narrow.", "r²SCAN+U can choose the wrong magnetic order, or give one to a crystal that really has none.", "A U can give moments to a compound with one d electron that really has none, as it does the metal SrVO₃, and VO₂, whose ions really pair."], "caution": "The crystal's structure or ground state is in some doubt; see the notes after the results.", "values": {"filled_shells": {"Rb 4p": {"electrons_per_atom": 6.0, "centre_eV": -9.47, "lower_mark_eV": -9.6, "upper_mark_eV": -9.2}, "V 3d": {"electrons_per_atom": 2.9, "centre_eV": -3.23, "lower_mark_eV": -5.9, "upper_mark_eV": 0.0}, "O 2p": {"electrons_per_atom": 4.6, "centre_eV": -3.04, "lower_mark_eV": -4.4, "upper_mark_eV": -2.5}, "F 2p": {"electrons_per_atom": 5.7, "centre_eV": -4.47, "lower_mark_eV": -6.1, "upper_mark_eV": -3.1}}, "shares_within_0.3_eV_of_the_valence_band_top_percent": {"V 3d": 80, "F 2p": 18, "the rest": 2}, "shares_within_0.3_eV_of_the_conduction_band_bottom_percent": {"V 3d": 70, "O 2p": 23, "F 2p": 3, "the rest": 4}, "shares_of_the_highest_filled_state_percent": {"V 3d": 79, "F 2p": 19, "the rest": 2}, "shares_of_the_lowest_empty_state_percent": {"V 3d": 71, "O 2p": 23, "F 2p": 2, "the rest": 4}}, "structure": {"cell": {"a": 6.746, "b": 14.847, "c": 3.87}, "sites": [["Rb", "4g", 0.193, 0.1682, 0], ["V", "4h", 0.1569, 0.4127, 0.5], ["O", "4h", 0.1114, 0.891, 0.5], ["F", "4g", 0.1101, 0.4145, 0], ["F", "4h", 0.0325, 0.2985, 0.5], ["F", "4h", 0.1553, 0.5438, 0.5]], "relaxed_in": "r²SCAN+U (U = 1 eV on V)", "starting_structure": "a calculated one from the Materials Project"}, "ground_state": {"method": "r²SCAN+U", "program": "our DFT code", "energy_above_hull_meV_per_atom": 3, "magnetic_order": "antiferromagnetic"}, "notes_on_the_results": {"notes": ["The highest energy at which Rb 4p holds most of the states is −9.14 eV, and the next band begins 2.20 eV above that.", "The remaining notes are on the crystal's structure and ground state.", "The electrons with a U may settle in several states, and this is the lowest that a search found in this cell."]}, "run_times": {"this_property": ["Our DFT code, r²SCAN+U single point with density of states (48 atoms, 48 k-points, 324-point k-mesh for the density of states, spin-polarised): 7.0 min on 16 vCPUs (AMD EPYC)."]}}